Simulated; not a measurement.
{"formula": "Ta3WSe2S6", "space_group": "Imm2", "property": "relaxed structure and formation energy", "method": {"name": "r²SCAN+rVV10", "program": "dft", "known_error": "On layered crystals in our tests, it missed measured formation enthalpies by 0.08 eV per atom and volumes by 1.9% on average. Its competing phases and elements may have used any of our builds. Put on one zero, their energies agreed within 0.13 meV per atom in nine of ten, but about one magnetic run in fifty ended in another state."}, "notes": ["A learned potential took the relaxation's first steps, and DFT finished it. No distortion of lower symmetry was looked for, except any that an order of spins or orbitals brings, so the crystal may be unstable against one.", "The values with spin–orbit coupling rest on a further run, with no atom moved and the spins started along c. All the others leave it out.", "The hull is built from a list of measured and predicted phases of these elements, in the same method. Most of those were relaxed by a learned potential and then loosely by DFT, which in a few left the potential's cell as it was.", "In our tests the cohesive energies of 22 transition metals missed by 0.4 eV per atom on average, and a compound carries its elements' errors in proportion.", "The states at the Fermi level are averaged over about 0.1 eV.", "A label such as Ta1 counts that element's sites, in the structure's order.", "The formation energy is relative to bcc Ta, bcc W, trigonal Se and orthorhombic S₈.", "Our list of phases has no other structure of this formula, so none was compared.", "The magnetic orders were compared without spin–orbit coupling, which is strong on Ta, and can change which is lowest.", "r²SCAN+rVV10 can give a metal moments that are too large, or that the real one lacks, and can choose the wrong order."], "structure": {"cell": {"a": 3.324, "b": 24.84, "c": 5.748}, "sites": [["Ta", "2a", 0, 0, 0], ["Ta", "4d", 0, 0.2499, 0.0079], ["W", "2b", 0, 0.5, 0.0078], ["Se", "4d", 0, 0.3198, 0.6754], ["S", "4d", 0, 0.0607, 0.3428], ["S", "4d", 0, 0.1885, 0.6752], ["S", "4d", 0, 0.438, 0.3337]], "relaxed_in": "r²SCAN+rVV10", "before_relaxation": {"source": "a calculated one, made by putting other elements into a structure from the Materials Project or the Crystallography Open Database and relaxing it with the learned potential PET-OMat", "space_group": "Imm2", "cell": {"a": 3.326, "b": 27.461, "c": 5.794}, "sites": [["Ta", "2a", 0, 0, 0], ["Ta", "4d", 0, 0.2497, 0.011], ["W", "2b", 0, 0.5, 0.0029], ["Se", "4d", 0, 0.3144, 0.6795], ["S", "4d", 0, 0.0555, 0.3382], ["S", "4d", 0, 0.1946, 0.677], ["S", "4d", 0, 0.4436, 0.3299]]}}, "values": {"formation_energy_eV_per_atom": -1.053, "energy_above_hull_meV_per_atom": 19, "cohesive_energy_eV_per_atom": 5.83, "band_gap_eV": 0.0, "states_at_fermi_level_per_eV_per_atom": 0.25, "unenhanced_sommerfeld_coefficient_mJ_per_K2_per_mol_of_atoms": 0.59, "density_g_per_cm3": 7.54, "volume_Å3_per_atom": 19.78, "magnetic_order": "antiferromagnetic", "kind_of_order_is_decided_in_this_method": true, "net_moment_μB_per_formula_unit": 0.0, "formation_energy_with_spin_orbit_eV_per_atom": -1.046, "band_gap_with_spin_orbit_eV": 0.0, "states_at_fermi_level_with_spin_orbit_per_eV_per_atom": 0.28, "dimensions_of_bonding": 2, "is_polar": true, "nearest_neighbours_Å": {"W–S": 2.43, "Ta–S": 2.45, "Ta–Se": 2.58}, "neighbours": {"Ta1": "6 S (4 at 2.46 and 2 at 2.48 Å), 4 W (2 at 3.28 and 2 at 3.36 Å) and 2 Ta at 3.32 Å [TaS₆ trigonal prism]", "Ta2": "3 S (1 at 2.45 and 2 at 2.46 Å), 3 Se (1 at 2.58 and 2 at 2.59 Å) and 6 Ta at 3.32 Å [TaS₃Se₃ trigonal prism]", "W": "6 S (2 at 2.43 and 4 at 2.44 Å), 4 Ta (2 at 3.28 and 2 at 3.36 Å) and 2 W at 3.32 Å [WS₆ trigonal prism]", "Se": "3 Ta (1 at 2.58 and 2 at 2.59 Å)", "S1": "2 W at 2.44 Å and 1 Ta at 2.48 Å", "S2": "3 Ta (1 at 2.45 and 2 at 2.46 Å)", "S3": "1 W at 2.43 Å and 2 Ta at 2.46 Å"}, "lowest_mixture_of_other_formulas": [{"formula": "Ta27S50", "space_group": "P1", "share_of_atoms": 0.513, "formation_energy_eV_per_atom": -1.245, "structure_is_from": "the Materials Project"}, {"formula": "WS2", "space_group": "P6_3/mmc", "share_of_atoms": 0.25, "formation_energy_eV_per_atom": -0.916, "structure_is_from": "the Materials Project"}, {"formula": "TaSe2", "space_group": "P6_3/mmc", "share_of_atoms": 0.13, "formation_energy_eV_per_atom": -0.938, "structure_is_from": "the Materials Project"}, {"formula": "TaSe3", "space_group": "P2_1/m", "share_of_atoms": 0.107, "formation_energy_eV_per_atom": -0.762, "structure_is_from": "the Materials Project"}], "energy_above_that_mixture_meV_per_atom": 19}, "notes_on_the_results": {"notes": ["Through its 6 S, Ta1 shares edges with 2 Ta and 4 W. Through its 3 Se and 3 S, Ta2 shares edges with 6 Ta. Through its 6 S, W shares edges with 4 Ta and 2 W.", "The strongest bonds, judged by their lengths, form layers, and the shortest contact between those is Se–S at 3.53 Å."]}, "run_times": {"relaxation_and_ground_state": ["The learned potential PET-MAD, first guess at the structure, which DFT may not use (12 atoms): 11 s on 4 vCPUs (AMD EPYC).", "r²SCAN+rVV10 single point (12 atoms, 48 k-points, spin-polarised): 21 s on 4 vCPUs (AMD EPYC).", "r²SCAN+rVV10 single point, 18 runs (light settings): from 8 s (12 atoms, 240 k-points) to 72 s (24 atoms, 96 k-points, spin-polarised) on 16 vCPUs (AMD EPYC), summing to 9.9 min.", "r²SCAN+rVV10 relaxation, 5 runs (spin-polarised): from 36 s (12 atoms, 405 k-points, 3 steps) to 77 s (24 atoms, 324 k-points, 2 steps) on 16 vCPUs (AMD EPYC), summing to 4.9 min.", "r²SCAN+rVV10 single point, 3 runs (24 atoms, 120 k-points, spin-polarised, light settings): 92 s to 2.5 min each on 16 vCPUs (AMD EPYC), summing to 5.7 min.", "r²SCAN+rVV10 single point with band energies (24 atoms, 324 k-points, bands at 138 k-points, spin-polarised): 4.2 min on 16 vCPUs (AMD EPYC).", "r²SCAN+rVV10 single point with density of states (24 atoms, 45 k-points, 360-point k-mesh for the density of states, spin-polarised): 89 s on 16 vCPUs (AMD EPYC).", "r²SCAN+rVV10+SOC single point with density of states, 2 runs (24 atoms, 45 k-points, 360-point k-mesh for the density of states): 31 to 41 min each on 16 vCPUs (AMD EPYC).", "r²SCAN+rVV10+SOC single point with density of states (24 atoms, 45 k-points, 360-point k-mesh for the density of states): 32 min on 32 vCPUs (AMD EPYC).", "Together these used 43 vCPU-hours."]}}